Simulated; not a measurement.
{"formula": "Ag2GeTe3", "space_group": "Cc", "property": "surface energy and band edges", "of": {"face": "(0 0 1)", "terminations": ["2 Te, with Te at 0.36 Å beneath it as cut", "Ag, with AgGe at 0.35 Å beneath it as cut"]}, "method": {"name": "r²SCAN+rVV10 on a slab", "program": "dft"}, "notes": ["The cut breaks 3.9 Ag–Te (2.74 to 2.77 Å) and 2.0 Ge–Te (2.70 Å) bonds per nm², for the two new faces together.", "The slab's two sides differ, so its energy and stress are their means, and any pair of numbers is in the order of the terminations.", "The slab is bare and stoichiometric. A learned potential (PET-OMat) chose its cut.", "The values leave out spin–orbit coupling.", "The remaining notes are on the crystal's structure and ground state.", "r²SCAN+rVV10 puts Cu's and Ag's filled d levels too high, so such a compound's gap is typically 0.6 to 1.1 eV too narrow, and can close.", "With spin–orbit coupling a gap in r²SCAN+rVV10 is usually too narrow, so it needn't be nearer the real one than the gap without."], "caution": "Some of these results are doubtful; see the notes after them.", "structure": {"cell": {"a": 7.511, "b": 13.495, "c": 7.538, "beta": 106.66}, "sites": [["Ag", "4a", 0, 0.0948, 0], ["Ag", "4a", 0.048, 0.2653, 0.5526], ["Ge", "4a", 0.0453, 0.4183, 0.0455], ["Te", "4a", 0.4252, 0.2384, 0.6688], ["Te", "4a", 0.4015, 0.4154, 0.1215], ["Te", "4a", 0.3971, 0.073, 0.175]], "relaxed_in": "r²SCAN+rVV10", "starting_structure": "a calculated one from the Open Quantum Materials Database", "slab": {"atoms": 36, "thickness_A": 21.7, "surface_cell": {"a": 7.51, "b": 7.72, "gamma": 119.1}}}, "values": {"mean_surface_energy_J_per_m2": null, "ionisation_energy_eV": null, "electron_affinity_eV": null}, "ground_state": {"method": "r²SCAN+rVV10", "program": "dft", "energy_above_hull_meV_per_atom": 13, "magnetic_order": "none"}, "notes_on_the_results": {"notes": ["As cut, the slab seems to have an electric field inside, from a polar cut or from charge that passes between its sides, and it wasn't relaxed. Another termination of this face needn't have one. Such a field tilts a slab's levels, and makes its energy depend on its thickness. So its figures are unreliable, and none is given as a value.", "The remaining notes are on the crystal's structure and ground state.", "The crystal's relaxation moved far from the starting structure."], "on_the_method": {"known_error": "None applies, since it gives no value."}}, "run_times": {"this_property": ["The learned potential PET-OMat, first guess at the structure, which DFT may not use (12 atoms): 9 s on 4 vCPUs (AMD EPYC).", "The learned potential PET-OMat, screening and relaxations of candidate slabs, 4 runs (at most 128 atoms): from 81 s (1 face) to 5.7 min (14 faces) on 16 vCPUs (AMD EPYC), summing to 10 min.", "r²SCAN+rVV10 single point, 34 runs: from 15 s (24 atoms, 6 k-points, cell with vacuum) to 6.0 min (72 atoms, 28 k-points, cell with vacuum) on 16 vCPUs (AMD EPYC), summing to 57 min.", "r²SCAN+rVV10 single point, 2 runs (12 atoms, 80 k-points): 28 to 39 s each on 4 vCPUs (AMD EPYC).", "r²SCAN+rVV10 relaxation in a fixed cell, 12 runs (cell with vacuum): from 31 s (24 atoms, 9 k-points, 6 steps) to 11 min (72 atoms, 15 k-points, 12 steps) on 16 vCPUs (AMD EPYC), summing to 37 min.", "r²SCAN+rVV10 single point with band energies, 4 runs (cell with vacuum): from 84 s (36 atoms, 16 k-points, bands at 20 k-points) to 7.7 min (72 atoms, 35 k-points, bands at 17 k-points) on 16 vCPUs (AMD EPYC), summing to 12 min.", "r²SCAN+rVV10 single point with band energies, 2 runs (12 atoms, bands at 1 k-point): 21 s (36 k-points) and 27 s (4×4×4 k-mesh) on 4 vCPUs (AMD EPYC).", "HSE06 single point with band energies, 2 runs (12 atoms, 36 k-points): 72 s (bands at 5 k-points) and 81 s (bands at 4 k-points) on 16 vCPUs (AMD EPYC).", "HSE06 single point (12 atoms, 36 k-points): 2.7 min on 16 vCPUs (AMD EPYC).", "HSE06 single point, 3 runs (cell with vacuum): from 85 s (24 atoms, 6 k-points) to 15 min (48 atoms, 6 k-points) on 16 vCPUs, summing to 20 min.", "Together these used 38 vCPU-hours.", "These runs were for 8 cuts of its faces together."]}}